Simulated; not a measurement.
{"formula": "AgAu14Bi", "space_group": "P4/mmm", "property": "relaxed structure and formation energy", "method": {"name": "r²SCAN", "program": "dft", "known_error": "On alloys and other crystals with few anions or none in our tests, it missed measured formation enthalpies by 0.05 eV per atom and volumes by 1.5% on average. Its competing phases and elements may have used any of our builds. Put on one zero, their energies agreed within 0.13 meV per atom in nine of ten, but about one magnetic run in fifty ended in another state."}, "notes": ["A learned potential took the relaxation's first steps, and DFT finished it. No distortion of lower symmetry was looked for, except any that an order of spins or orbitals brings, so the crystal may be unstable against one.", "The values with spin–orbit coupling rest on a further run, with no atom moved. All the others leave it out. In our tests on four compounds of Pb, formation energies lay 0.12 eV per atom below measured enthalpies on average without the coupling, and 0.03 below with it.", "The hull is built from a list of measured and predicted phases of these elements, in the same method. Most of those were relaxed by a learned potential and then loosely by DFT, which in a few left the potential's cell as it was.", "In our tests the cohesive energies of 22 transition metals missed by 0.4 eV per atom on average, and a compound carries its elements' errors in proportion.", "Without spin–orbit coupling, which lowers free atoms of Tl, Pb, Bi and Po, the cohesive energy is too high.", "The states at the Fermi level are averaged over about 0.1 eV.", "A label such as Au1 counts that element's sites, in the structure's order.", "The formation energy is relative to fcc Ag, fcc Au and rhombohedral Bi.", "Our list of phases has no other structure of this formula, so none was compared."], "structure": {"cell": {"a": 5.951, "c": 8.244}, "sites": [["Ag", "1a", 0, 0, 0], ["Au", "1b", 0, 0, 0.5], ["Au", "1d", 0.5, 0.5, 0.5], ["Au", "2e", 0, 0.5, 0.5], ["Au", "2f", 0, 0.5, 0], ["Au", "8r", 0.2445, 0.2445, 0.2567], ["Bi", "1c", 0.5, 0.5, 0]], "relaxed_in": "r²SCAN", "before_relaxation": {"source": "a calculated one from the Alexandria database", "space_group": "P4/mmm", "cell": {"a": 6.078, "c": 8.127}, "sites": [["Ag", "1a", 0, 0, 0], ["Au", "1b", 0, 0, 0.5], ["Au", "1d", 0.5, 0.5, 0.5], ["Au", "2e", 0, 0.5, 0.5], ["Au", "2f", 0, 0.5, 0], ["Au", "8r", 0.2442, 0.2442, 0.2568], ["Bi", "1c", 0.5, 0.5, 0]]}}, "values": {"formation_energy_eV_per_atom": 0.027, "energy_above_hull_meV_per_atom": 44, "cohesive_energy_eV_per_atom": 3.29, "band_gap_eV": 0.0, "states_at_fermi_level_per_eV_per_atom": 0.31, "unenhanced_sommerfeld_coefficient_mJ_per_K2_per_mol_of_atoms": 0.73, "density_g_per_cm3": 17.49, "volume_Å3_per_atom": 18.24, "magnetic_order": "none", "formation_energy_with_spin_orbit_eV_per_atom": 0.049, "band_gap_with_spin_orbit_eV": 0.0, "states_at_fermi_level_with_spin_orbit_per_eV_per_atom": 0.33, "dimensions_of_bonding": 3, "is_polar": false, "nearest_neighbours_Å": {"Au–Au": 2.87, "Ag–Au": 2.95, "Au–Bi": 2.98}, "neighbours": {"Ag": "12 Au (8 at 2.95 and 4 at 2.98 Å) [cuboctahedron]", "Au1 and Au3": "12 Au at 2.87 to 2.98 Å [cuboctahedron]", "Au2": "12 Au (8 at 2.94 and 4 at 2.98 Å) [cuboctahedron]", "Au4": "2 Ag at 2.98 Å, 2 Bi at 2.98 Å and 8 Au at 2.98 Å [cuboctahedron]", "Au5": "10 Au at 2.87 to 3.04 Å, 1 Ag at 2.95 Å and 1 Bi at 3.02 Å [cuboctahedron]", "Bi": "12 Au (4 at 2.98 and 8 at 3.02 Å) [cuboctahedron]"}, "lowest_mixture_of_other_formulas": [{"formula": "AgAu8", "space_group": "I4/mmm", "share_of_atoms": 0.562, "formation_energy_eV_per_atom": -0.028, "structure_is_from": "Alexandria"}, {"formula": "Au", "share_of_atoms": 0.312}, {"formula": "AuBi", "space_group": "P6_3/mmc", "share_of_atoms": 0.125, "formation_energy_eV_per_atom": -0.012, "structure_is_from": "Alexandria"}], "energy_above_that_mixture_meV_per_atom": 44}, "notes_on_the_results": {"notes": ["No lower state came from starting with parallel spins."]}, "run_times": {"relaxation_and_ground_state": ["The learned potential PET-MAD, first guess at the structure, which DFT may not use (16 atoms): 10 s on 4 vCPUs (AMD EPYC).", "r²SCAN single point, 4 runs (16 atoms): from 21 s (108 k-points, light settings) to 51 s (108 k-points, spin-polarised, light settings) on 4 vCPUs (Intel Xeon), summing to 2.6 min.", "r²SCAN single point (16 atoms, 720 k-points): 19 s on 16 vCPUs (Intel Xeon).", "r²SCAN relaxation, 2 runs (16 atoms): 15 s (150 k-points, 4 steps) and 49 s (720 k-points, 5 steps) on 16 vCPUs (Intel Xeon).", "r²SCAN single point with band energies (16 atoms, 150 k-points, bands at 97 k-points): 26 s on 16 vCPUs (Intel Xeon).", "r²SCAN single point with density of states (16 atoms, 64 k-points, 512-point k-mesh for the density of states): 17 s on 16 vCPUs (Intel Xeon).", "r²SCAN+SOC single point with density of states (16 atoms, 64 k-points, 512-point k-mesh for the density of states): 82 s on 16 vCPUs (Intel Xeon).", "Together these used 66 vCPU-minutes."]}}